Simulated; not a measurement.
{"formula": "LiLaPH", "space_group": "P4/nmm", "property": "effective masses", "method": {"name": "r²SCAN without spin–orbit coupling or phonons, as the bare bands' conductivity masses, averaged over each edge's carriers at 300 K", "program": "The DFT code and BoltzTraP2 26.3.1", "known_error": "In our tests against HSE06 with spin–orbit coupling, r²SCAN's mean masses were 8% off for the electrons of 12 semiconductors and 13% off for the holes of nine, which were mostly too light."}, "notes": ["A carrier's mass is the harmonic mean over directions.", "The distance to the next band is the least at one k-point, among the states within 0.1 eV of the edge."], "structure": {"origin_choice": 2, "cell": {"a": 4.02, "c": 8.36}, "sites": [["Li", "2a", 0.75, 0.25, 0], ["La", "2c", 0.25, 0.25, 0.3281], ["P", "2c", 0.25, 0.25, 0.8111], ["H", "2b", 0.75, 0.25, 0.5]], "relaxed_in": "r²SCAN", "starting_structure": "a calculated one from the Alexandria database"}, "values": {"electron_mass_mₑ": 0.35, "electron_masses_by_direction_mₑ": {"in the ab plane": 0.24, "along c": 9.7}, "electron_density_of_states_mass_mₑ": 0.63, "effective_density_of_conduction_states_at_300_K_per_cm3": 1.2e+19, "conduction_bottom_at": "Γ", "distance_to_the_next_conduction_band_eV": 1.08, "hole_mass_mₑ": 0.75, "hole_masses_by_direction_mₑ": {"in the ab plane": 2.7, "along c": 0.31}, "hole_density_of_states_mass_mₑ": 1.6, "effective_density_of_valence_states_at_300_K_per_cm3": 5e+19, "valence_top_at": "Z", "distance_to_the_next_valence_band_eV": 0.1}, "ground_state": {"method": "r²SCAN", "program": "dft", "energy_above_hull_meV_per_atom": 5, "magnetic_order": "none"}, "notes_on_the_results": {"notes": ["The remaining notes are on the crystal's structure and ground state.", "At its size, the gap in r²SCAN is typically 20 to 40% too narrow, by our tests, and can be under half the real one."]}, "run_times": {"this_property": ["r²SCAN single point with band energies, 3 runs (8 atoms, 192 k-points): from 8 s (bands at 50 k-points) to 15 s (bands at 195 k-points) on 4 vCPUs (Intel Xeon), summing to 34 s.", "r²SCAN single point with band energies, 3 runs (8 atoms, 192 k-points): from 5 s (bands at 248 k-points) to 6 s (bands at 320 k-points) on 16 vCPUs, summing to 16 s.", "BoltzTraP2, band interpolation and Boltzmann transport (8 atoms, 4 bands, 606 irreducible k-points): 23 s on 4 vCPUs (AMD EPYC).", "Together these used 8.1 vCPU-minutes."]}}